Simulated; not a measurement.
{"material": "amorphous SiO₂/largely crystalline HfO₂ with an oxide layer of 50% Mo and 50% Ti", "family": "dipole layers between amorphous silica and largely crystalline hafnia", "design": {"dopant": "Mo", "codopant": "Ti", "share": 50}, "added_cations_1e14_per_cm2": {"Mo": 3.63, "Ti": 3.63}, "method": "Learned potentials made this structure. NEP89 quenched the two films, and PET-MAD relaxed them, and then, with every mass set to 25 u, melted the middle of the stack at 5000 K, held it at 3200 K for 4.5 ps, cooled it to 1400 K in 9 ps and then to 100 K, and relaxed it. r²SCAN at 500 eV (PAW, Γ point, dipole correction) then relaxed it for up to 12 steps, towards 0.12 eV/Å. Atoms tagged 0 stayed where the potentials put them, and those tagged 2 moved as one body. The undoped stacks' and crystalline oxides' values were calculated beforehand in the DFT code, with the same PAW files. A threshold shift is the vacuum step of a blank, which is the same stack with a layer of HfO₂, less this stack's.", "check_against_measurements": "This method missed its check: for six elements, differences between mean shifts were 0.32 V off, where 0.25 was allowed and predicting no change gives 0.44. That supports a large change's direction, and not its size. The other quantities are unchecked. No measured shift was compared for Mo. Measured with Ti alone, in other stacks: about +0.25 V for 1 nm of its oxide (Maeng et al., Applied Physics Letters 96, 082905, 2010).", "limits": "There is no silicon channel, gate metal or fixed charge, and the layer was put at the interface by hand. The potentials have no explicit long-range electrostatics. PET-MAD's energies favour large dipoles more than r²SCAN's do, so it probably exaggerates differences between layers. The slab's free faces can set its gap. The melt's height is fixed by an assumed volume for each oxide, which the added thickness mostly repeats.", "note": "This is one small glass. Its step scatters from glass to glass by 0.6 to 1.2 V, depending on the layer, so only the mean of many is a prediction. A state's shares are as the DFT code divides it among the atoms, and another division would give other shares.", "zero_of_the_shifts": "The blank only adds HfO₂ to HfO₂, which should shift nothing, yet its vacuum step lies 0.26 ± 0.05 V from that of the stack with no layer, for an unknown cause. So the zero of these shifts is unsure by about that much, and those from the blank were mostly more negative than the measured ones.", "threshold_shift_of_all_cells_V": {"mean": -0.268, "standard_error": 0.067, "cells": 127, "mean_from_the_stack_with_no_layer": -0.002}, "r2SCAN": {"vacuum_step_hafnia_less_silica_eV": -1.834, "slab_gap_eV": 2.83, "highest_filled_state_shares": {"O": 0.96, "Si": 0.01, "Hf": 0.0, "Mo": 0.01, "Ti": 0.02}, "lowest_empty_state_shares": {"O": 0.35, "Si": 0.01, "Hf": 0.0, "Mo": 0.53, "Ti": 0.11}, "threshold_shift_V": 0.411, "largest_force_left_eV_per_angstrom": 0.083, "dopants": {"Mo": {"effective_coordination_number": 3.94, "oxygen_bond_angstrom": 1.778, "share_of_its_oxygens_on_Si": 0.19, "share_of_its_oxygens_on_Hf": 0.38}, "Ti": {"effective_coordination_number": 4.29, "oxygen_bond_angstrom": 1.865, "share_of_its_oxygens_on_Si": 0.31, "share_of_its_oxygens_on_Hf": 0.25}}, "Si_O_Si_bridges": 44, "oxygens_on_one_Si": 8, "O_O_bonds": 0}, "structure_from_the_learned_potentials": {"cell_angstrom": [10.5, 10.5, 30.0], "elements": "O O Si O O O O O O Si Si O Si Si Si O O O Si O O O Si O O O Si Si O O Si O O O Si O Si O O Si O O O O O Si O Si O Si Si O O Si Si Si O O O O O Si O O O O Si Si O O O O Hf Hf O Hf O O Hf O Hf O O Hf Hf O Hf O Hf O O O O O O Hf O O O O O Hf O Hf O O Hf Hf O O Hf O O O O O O O O O Hf O O O O Hf O O Hf Hf Hf O O Hf O Hf Hf O O O O O Hf O O O Mo O Mo Ti Ti Ti O Mo O O O Mo O O O O O O O O O Ti O O O O", "tags": "1000010001111101010001000001111010010001110111011001110010010001001010101112121211112221212222111111221111212121222121221211221211112222222211221111111111111111111111111111", "positions_angstrom": [[5.462, 3.784, 10.229], [2.27, 1.735, 8.479], [4.449, 5.534, 6.281], [8.019, 7.15, 5.289], [8.524, 3.012, 6.513], [0.235, 5.089, 10.599], [5.318, 6.712, 5.54], [0.569, 9.319, 8.729], [6.514, 10.289, 7.779], [3.007, 0.817, 9.615], [2.252, 8.07, 11.837], [5.812, 8.835, 9.859], [8.573, 1.579, 11.662], [0.873, 0.396, 11.954], [6.81, 8.898, 8.596], [8.202, 1.551, 13.231], [5.598, 1.404, 5.916], [8.332, 9.02, 9.209], [6.651, 0.181, 6.181], [6.735, 7.722, 7.487], [9.37, 0.597, 7.932], [5.232, 2.414, 12.427], [8.494, 4.187, 7.626], [1.124, 5.967, 8.404], [9.398, 8.479, 6.98], [2.342, 7.92, 7.258], [1.857, 1.486, 6.891], [9.469, 4.187, 10.214], [4.466, 1.279, 10.166], [5.31, 8.409, 18.492], [0.876, 3.046, 13.71], [7.057, 4.287, 8.326], [9.783, 0.43, 11.471], [2.818, 5.676, 6.187], [5.484, 4.293, 8.671], [8.898, 1.234, 16.022], [4.62, 2.615, 6.414], [8.17, 0.663, 5.744], [8.886, 5.684, 7.21], [5.44, 8.174, 11.29], [1.408, 9.377, 12.362], [5.981, 6.637, 11.125], [1.88, 10.378, 6.659], [3.851, 8.379, 11.569], [9.35, 2.934, 11.202], [1.436, 5.976, 9.998], [4.791, 5.529, 7.877], [2.759, 5.266, 12.359], [7.997, 9.091, 15.203], [1.972, 9.331, 7.893], [1.638, 6.504, 6.938], [8.234, 5.244, 10.466], [6.104, 6.933, 14.504], [7.32, 5.852, 11.65], [9.27, 1.555, 6.609], [6.573, 7.714, 5.867], [1.522, 7.532, 10.472], [0.367, 1.914, 6.332], [4.869, 4.063, 5.682], [7.136, 1.589, 10.798], [4.868, 2.918, 8.015], [9.285, 6.987, 6.327], [3.149, 9.836, 8.885], [6.917, 4.665, 12.646], [9.59, 3.572, 8.654], [6.321, 9.27, 5.394], [5.599, 2.24, 10.853], [9.541, 9.507, 8.236], [1.937, 0.839, 10.824], [3.066, 2.214, 6.094], [2.751, 5.29, 10.699], [0.346, 6.641, 5.936], [4.81, 4.351, 20.582], [8.317, 4.123, 20.641], [10.135, 0.375, 20.988], [3.104, 0.67, 23.174], [6.76, 0.392, 20.871], [8.354, 9.761, 22.695], [4.844, 9.428, 20.597], [6.603, 7.356, 24.708], [10.122, 1.642, 19.412], [6.772, 3.228, 14.811], [10.089, 5.595, 21.081], [6.484, 1.705, 19.324], [10.104, 5.917, 23.185], [3.1, 4.543, 24.659], [8.357, 3.253, 24.282], [4.813, 5.837, 19.123], [4.855, 8.504, 24.279], [10.089, 8.334, 20.903], [1.355, 7.033, 22.893], [4.852, 1.788, 22.888], [4.854, 7.036, 22.89], [3.102, 9.794, 24.642], [1.073, 8.188, 18.951], [8.392, 9.437, 20.492], [10.076, 3.068, 20.886], [1.283, 2.766, 19.082], [6.496, 0.362, 17.393], [3.196, 8.306, 20.282], [10.102, 7.356, 24.708], [3.104, 5.916, 23.185], [3.025, 0.325, 21.053], [1.345, 4.235, 20.626], [8.866, 0.042, 18.684], [8.326, 2.589, 19.091], [6.603, 5.92, 23.182], [3.092, 1.709, 19.367], [10.108, 2.103, 24.702], [1.433, 0.199, 18.955], [8.354, 8.507, 24.28], [9.964, 6.545, 17.322], [8.359, 4.512, 22.702], [1.358, 1.787, 22.883], [1.349, 9.759, 22.695], [6.551, 3.104, 20.852], [6.606, 9.799, 24.651], [6.55, 8.334, 20.732], [4.859, 9.76, 22.696], [10.109, 4.545, 24.66], [1.372, 9.439, 20.605], [3.104, 2.1, 24.708], [6.593, 5.627, 21.013], [1.255, 5.613, 19.149], [4.85, 4.509, 22.703], [4.853, 3.252, 24.284], [8.362, 5.463, 19.157], [6.604, 4.546, 24.653], [2.94, 6.671, 18.847], [6.681, 6.794, 19.259], [10.022, 6.815, 19.42], [3.065, 5.597, 21.01], [8.352, 7.036, 22.891], [10.106, 0.668, 23.175], [6.604, 2.106, 24.704], [1.354, 8.503, 24.28], [6.604, 0.67, 23.177], [3.106, 7.353, 24.711], [10.103, 9.797, 24.65], [8.355, 1.787, 22.889], [8.608, 6.533, 14.907], [3.103, 3.087, 20.831], [1.357, 3.252, 24.281], [1.354, 4.508, 22.7], [8.143, 7.02, 12.507], [3.168, 2.179, 17.292], [2.977, 3.579, 16.271], [6.977, 6.356, 17.198], [7.306, 7.934, 13.93], [8.825, 10.151, 16.71], [1.666, 9.238, 17.469], [5.549, 3.826, 13.504], [3.319, 10.238, 17.084], [5.063, 9.721, 17.216], [1.014, 1.502, 13.17], [1.509, 3.176, 15.252], [5.326, 9.08, 15.686], [8.552, 5.818, 16.51], [2.214, 6.761, 12.825], [8.356, 8.023, 19.025], [2.974, 5.029, 17.252], [1.741, 4.092, 12.846], [2.707, 7.783, 17.189], [4.874, 2.904, 19.05], [0.072, 9.573, 16.616], [4.745, 0.375, 19.208], [8.753, 4.086, 16.364], [8.423, 2.6, 14.746], [9.853, 3.474, 13.958], [6.283, 8.819, 12.586], [4.21, 5.006, 12.96], [4.298, 3.618, 15.166]]}, "structure_after_r2SCAN": {"cell_angstrom": [10.5, 10.5, 30.0], "elements": "O O Si O O O O O O Si Si O Si Si Si O O O Si O O O Si O O O Si Si O O Si O O O Si O Si O O Si O O O O O Si O Si O Si Si O O Si Si Si O O O O O Si O O O O Si Si O O O O Hf Hf O Hf O O Hf O Hf O O Hf Hf O Hf O Hf O O O O O O Hf O O O O O Hf O Hf O O Hf Hf O O Hf O O O O O O O O O Hf O O O O Hf O O Hf Hf Hf O O Hf O Hf Hf O O O O O Hf O O O Mo O Mo Ti Ti Ti O Mo O O O Mo O O O O O O O O O Ti O O O O", "tags": "1000010001111101010001000001111010010001110111011001110010010001001010101112121211112221212222111111221111212121222121221211221211112222222211221111111111111111111111111111", "positions_angstrom": [[5.462, 3.762, 10.225], [2.27, 1.735, 8.479], [4.449, 5.534, 6.281], [8.019, 7.15, 5.289], [8.524, 3.012, 6.513], [0.187, 5.071, 10.603], [5.318, 6.712, 5.54], [0.569, 9.319, 8.729], [6.514, 10.289, 7.779], [3.008, 0.809, 9.602], [2.208, 7.999, 11.827], [5.809, 8.788, 9.856], [8.566, 1.493, 11.574], [0.846, 0.32, 11.885], [6.81, 8.898, 8.596], [8.171, 1.373, 13.133], [5.598, 1.404, 5.916], [8.33, 9.023, 9.209], [6.651, 0.181, 6.181], [6.735, 7.722, 7.487], [9.37, 0.597, 7.932], [5.229, 2.294, 12.381], [8.494, 4.187, 7.626], [1.124, 5.967, 8.404], [9.398, 8.479, 6.98], [2.342, 7.92, 7.258], [1.857, 1.486, 6.891], [9.45, 4.137, 10.216], [4.473, 1.256, 10.119], [5.162, 8.021, 18.323], [0.765, 2.95, 13.629], [7.057, 4.287, 8.326], [9.78, 0.358, 11.346], [2.818, 5.676, 6.187], [5.484, 4.293, 8.671], [8.793, 0.933, 15.935], [4.62, 2.615, 6.414], [8.17, 0.663, 5.744], [8.886, 5.684, 7.21], [5.379, 8.07, 11.24], [1.381, 9.319, 12.34], [5.911, 6.529, 11.045], [1.88, 10.378, 6.659], [3.795, 8.285, 11.502], [9.352, 2.868, 11.189], [1.393, 5.936, 9.995], [4.791, 5.529, 7.877], [2.683, 5.181, 12.352], [7.833, 8.777, 15.198], [1.972, 9.331, 7.893], [1.638, 6.504, 6.938], [8.189, 5.154, 10.446], [5.922, 6.611, 14.38], [7.228, 5.722, 11.598], [9.27, 1.555, 6.609], [6.573, 7.714, 5.867], [1.454, 7.484, 10.478], [0.367, 1.914, 6.332], [4.869, 4.063, 5.682], [7.14, 1.558, 10.706], [4.868, 2.918, 8.015], [9.285, 6.987, 6.327], [3.149, 9.836, 8.885], [6.835, 4.535, 12.591], [9.59, 3.572, 8.654], [6.321, 9.27, 5.394], [5.607, 2.203, 10.802], [9.541, 9.507, 8.236], [1.948, 0.798, 10.813], [3.066, 2.214, 6.094], [2.703, 5.236, 10.691], [0.346, 6.641, 5.936], [4.601, 3.894, 20.426], [8.106, 3.662, 20.479], [9.925, -0.092, 20.837], [2.887, 0.159, 23.022], [6.545, -0.082, 20.721], [8.136, 9.25, 22.544], [4.655, 8.978, 20.444], [6.385, 6.845, 24.557], [9.913, 1.198, 19.268], [6.721, 3.039, 14.754], [9.869, 5.11, 20.933], [6.271, 1.264, 19.179], [9.886, 5.406, 23.034], [2.882, 4.032, 24.507], [8.14, 2.742, 24.13], [4.606, 5.436, 19.025], [4.638, 7.993, 24.128], [9.888, 7.872, 20.766], [1.138, 6.522, 22.741], [4.635, 1.277, 22.737], [4.637, 6.524, 22.739], [2.884, 9.283, 24.49], [0.89, 7.743, 18.816], [8.184, 8.977, 20.356], [9.867, 2.594, 20.742], [1.069, 2.313, 18.925], [6.294, 0.02, 17.257], [3.01, 7.86, 20.144], [9.885, 6.844, 24.556], [2.887, 5.406, 23.034], [2.811, -0.133, 20.901], [1.132, 3.765, 20.468], [8.667, -0.402, 18.547], [8.115, 2.143, 18.956], [6.386, 5.409, 23.031], [2.88, 1.255, 19.192], [9.89, 1.592, 24.55], [1.239, -0.248, 18.806], [8.137, 7.996, 24.128], [9.763, 6.235, 17.2], [8.142, 4.001, 22.551], [1.141, 1.276, 22.732], [1.132, 9.248, 22.543], [6.333, 2.638, 20.714], [6.389, 9.288, 24.5], [6.33, 7.86, 20.608], [4.642, 9.249, 22.544], [9.891, 4.034, 24.508], [1.17, 8.99, 20.453], [2.886, 1.589, 24.557], [6.403, 5.144, 20.86], [1.038, 5.164, 19.01], [4.632, 3.998, 22.551], [4.636, 2.742, 24.132], [8.171, 5.02, 18.997], [6.387, 4.035, 24.502], [2.717, 6.241, 18.716], [6.475, 6.346, 19.118], [9.823, 6.376, 19.296], [2.839, 5.12, 20.87], [8.135, 6.525, 22.739], [9.888, 0.157, 23.024], [6.386, 1.595, 24.553], [1.137, 7.992, 24.128], [6.386, 0.159, 23.025], [2.889, 6.842, 24.56], [9.886, 9.286, 24.499], [8.138, 1.276, 22.737], [8.404, 6.185, 14.83], [2.895, 2.622, 20.658], [1.139, 2.741, 24.13], [1.137, 3.997, 22.548], [8.034, 6.879, 12.476], [2.995, 1.77, 17.13], [2.891, 3.228, 16.174], [6.77, 5.932, 17.066], [7.121, 7.666, 13.901], [8.685, 9.83, 16.587], [1.488, 8.812, 17.319], [5.488, 3.687, 13.479], [3.128, 9.82, 16.983], [4.886, 9.347, 17.076], [0.939, 1.415, 13.104], [1.403, 2.995, 15.164], [5.158, 8.752, 15.527], [8.378, 5.442, 16.414], [2.182, 6.692, 12.818], [8.145, 7.576, 18.916], [2.85, 4.644, 17.192], [1.618, 4.031, 12.803], [2.522, 7.349, 17.054], [4.677, 2.478, 18.889], [-0.087, 9.209, 16.474], [4.543, -0.056, 19.066], [8.683, 3.717, 16.315], [8.358, 2.368, 14.688], [9.74, 3.339, 13.904], [6.164, 8.646, 12.592], [4.111, 4.848, 12.97], [4.236, 3.291, 15.097]]}, "run_times": ["melt and quench of 2 cells with the learned potential PET-MAD, 64 runs (172 atoms): 2,129 to 6,232 s each on 4 vCPUs (AMD EPYC, Intel Xeon).", "r²SCAN relaxation, 128 runs (172 atoms): 163 to 1,168 s each on 16 vCPUs (AMD EPYC, Intel Xeon).", "HSE06 single point, 4 runs (172 atoms): 788 to 1,011 s each on 16 vCPUs (AMD EPYC)."]}